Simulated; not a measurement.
{"formula": "Sr4CeHfO8", "space_group": "P2/m", "property": "band gap", "method": {"name": "HSE06, without phonons or spin–orbit coupling, but for the values that name the coupling", "program": "dft", "known_error": "In our three tests on gaps that end in an empty f level, HSE06 without spin–orbit coupling lay 0 to 1.1 eV above the measured optical gap."}, "notes": ["The change that spin–orbit coupling makes to the gap is from HSE06 made self-consistent with it.", "Coordinates of k are in the reciprocal axes of the conventional cell."], "structure": {"cell": {"a": 6.088, "b": 3.475, "c": 10.329, "beta": 90.8}, "sites": [["Sr", "2m", 0.0668, 0, 0.3265], ["Sr", "2m", 0.4351, 0, 0.8138], ["Ce", "1b", 0, 0.5, 0], ["Hf", "1h", 0.5, 0.5, 0.5], ["O", "2m", 0.232, 0, 0.0443], ["O", "2m", 0.2917, 0, 0.545], ["O", "2n", 0.1365, 0.5, 0.803], ["O", "2n", 0.3634, 0.5, 0.3175]], "relaxed_in": "r²SCAN", "starting_structure": "a calculated one, made by putting other elements into a structure from the Materials Project or the Crystallography Open Database and relaxing it with the learned potential PET-OMat"}, "values": {"band_gap_eV": 4.34, "gap_type": "direct", "valence_top_at": "zone-boundary point k = (0.5, 0, −0.5)", "conduction_bottom_at": "zone-boundary point k = (0.5, 0, −0.5)", "least_direct_gap_eV": 4.34, "band_gap_with_spin_orbit_eV": 4.21, "gap_type_with_spin_orbit": "indirect", "least_direct_gap_with_spin_orbit_eV": 4.29}, "ground_state": {"method": "r²SCAN", "program": "dft", "energy_above_hull_meV_per_atom": 39, "band_gap_eV": 2.66, "band_gap_with_spin_orbit_eV": 2.6, "magnetic_order": "none"}, "notes_on_the_results": {"notes": ["The conduction bands are as low at the zone-boundary point k = (0.5, 0.5, 0), to within 0.01 eV."]}, "run_times": {"this_property": ["HSE06 single point (14 atoms, 48 k-points): 58 s on 16 vCPUs (Intel Xeon).", "HSE06 single point with band energies (14 atoms, 30 k-points, bands at 3 k-points): 43 s on 16 vCPUs (Intel Xeon).", "HSE06+SOC single point with band energies (14 atoms, 30 k-points, bands at 3 k-points): 7.5 min on 16 vCPUs (Intel Xeon).", "Together these used 2.4 vCPU-hours."]}}